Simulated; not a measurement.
{"formula": "Y5CuW8O32", "space_group": "C2", "property": "band gap", "method": {"name": "HSE06, without phonons or spin–orbit coupling, but for the values that name the coupling", "program": "dft", "known_error": "In our tests on nine compounds of Cu with an early transition metal, HSE06 was usually too wide, by 0.3 eV on average, and in two such oxides of Ag it was within 0.25."}, "notes": ["The change that spin–orbit coupling makes to the gap is from HSE06 made self-consistent with it.", "Coordinates of k are in the reciprocal axes of the conventional cell."], "values": {"band_gap_eV": 1.95, "gap_type": "direct", "valence_top_at": "Γ", "conduction_bottom_at": "Γ", "least_direct_gap_eV": 1.95, "band_gap_with_spin_orbit_eV": 1.89, "least_direct_gap_with_spin_orbit_eV": 1.89}, "structure": {"cell": {"a": 19.16, "b": 5.624, "c": 11.405, "beta": 111.24}, "sites": [["Y", "2a", 0, 0, 0], ["Y", "4c", 0.1445, 0.404, 0.2067], ["Y", "4c", 0.1504, 0.0424, 0.7069], ["Cu", "2b", 0, 0.3801, 0.5], ["W", "4c", 0.0563, 0.5203, 0.8334], ["W", "4c", 0.0572, 0.906, 0.3505], ["W", "4c", 0.1858, 0.8474, 0.0332], ["W", "4c", 0.1897, 0.5876, 0.5403], ["O", "4c", 0.012, 0.3334, 0.133], ["O", "4c", 0.0136, 0.5886, 0.6631], ["O", "4c", 0.0174, 0.0792, 0.6348], ["O", "4c", 0.0171, 0.8129, 0.1759], ["O", "4c", 0.099, 0.6102, 0.0159], ["O", "4c", 0.1071, 0.8453, 0.524], ["O", "4c", 0.1165, 0.1209, 0.3259], ["O", "4c", 0.123, 0.3104, 0.8311], ["O", "4c", 0.128, 0.0724, 0.0702], ["O", "4c", 0.1324, 0.6214, 0.3619], ["O", "4c", 0.1319, 0.8034, 0.8544], ["O", "4c", 0.1345, 0.3725, 0.5824], ["O", "4c", 0.229, 0.6992, 0.1872], ["O", "4c", 0.2364, 0.7479, 0.6933], ["O", "4c", 0.2437, 0.8971, 0.4835], ["O", "4c", 0.2471, 0.5428, 0.9874]], "relaxed_in": "r²SCAN", "starting_structure": "a guess, made by putting other elements into another crystal's structure, and relaxing or resizing it with learned potentials"}, "ground_state": {"method": "r²SCAN", "program": "dft", "energy_above_hull_meV_per_atom": 0, "band_gap_eV": 0.9, "band_gap_with_spin_orbit_eV": 0.85, "magnetic_order": "none"}, "notes_on_the_results": {"notes": ["The valence bands are as high at the zone-boundary point k = (1, 0, −0.5), to within 0.01 eV."]}, "run_times": {"this_property": ["HSE06 single point with band energies (46 atoms, 36 k-points, bands at 4 k-points): 2.7 min on 32 vCPUs (Intel Xeon).", "HSE06 single point with band energies (46 atoms, 9 k-points, bands at 2 k-points): 34 s on 16 vCPUs (AMD EPYC).", "HSE06+SOC single point with band energies (46 atoms, 9 k-points, bands at 2 k-points): 4.9 min on 32 vCPUs (Intel Xeon).", "Together these used 4.2 vCPU-hours."]}}